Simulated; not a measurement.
{"material": "amorphous SiO₂/largely crystalline HfO₂ with an oxide layer of 75% La and 25% Sm", "family": "dipole layers between amorphous silica and largely crystalline hafnia", "design": {"dopant": "La", "codopant": "Sm", "share": 25}, "added_cations_1e14_per_cm2": {"La": 5.44, "Sm": 1.81}, "method": "Learned potentials made this structure. NEP89 quenched the two films, and PET-MAD relaxed them, and then, with every mass set to 25 u, melted the middle of the stack at 5000 K, held it at 3200 K for 4.5 ps, cooled it to 1400 K in 9 ps and then to 100 K, and relaxed it. r²SCAN in our DFT code at 500 eV (PAW, Γ point, dipole correction) then relaxed it for up to 12 steps, towards 0.12 eV/Å. Atoms tagged 0 stayed where the potentials put them, and those tagged 2 moved as one body. The undoped stacks' and crystalline oxides' values were calculated beforehand in our DFT code, with the same PAW files. A threshold shift is the vacuum step of a blank, which is the same stack with a layer of HfO₂, less this stack's. The learned potential is poor for open 4f shells, so it melted Y in place of Sm, and only the DFT relaxation tells the two apart. There Sm is trivalent, with its 4f electrons held in the core, so their levels are left out of the gap.", "check_against_measurements": "This method missed its check: for six elements, differences between mean shifts were 0.32 V off, where 0.25 was allowed and predicting no change gives 0.44. That supports a large change's direction, and not its size. The other quantities are unchecked. No measured shift was compared for Sm.", "limits": "There is no silicon channel, gate metal or fixed charge, and the layer was put at the interface by hand. The potentials have no explicit long-range electrostatics. PET-MAD's energies favour large dipoles more than r²SCAN's do, so it probably exaggerates differences between layers. The slab's free faces can set its gap. The melt's height is fixed by an assumed volume for each oxide, which the added thickness mostly repeats.", "note": "This is one small glass. Its step scatters from glass to glass by 0.6 to 1.2 V, depending on the layer, so only the mean of many is a prediction. A state's shares are as our DFT code divides it among the atoms, and another division would give other shares.", "caution": "Some of these results are doubtful; see the notes after them.", "zero_of_the_shifts": "The blank only adds HfO₂ to HfO₂, which should shift nothing, yet its vacuum step lies 0.26 ± 0.05 V from that of the stack with no layer, for an unknown cause. So the zero of these shifts is unsure by about that much, and those from the blank were mostly more negative than the measured ones.", "threshold_shift_of_all_cells_V": {"mean": -0.629, "standard_error": 0.072, "cells": 127, "mean_from_the_stack_with_no_layer": -0.373}, "r2SCAN": {"vacuum_step_hafnia_less_silica_eV": -0.178, "slab_gap_eV": 3.605, "highest_filled_state_shares": {"O": 0.94, "Si": 0.0, "Hf": 0.02, "La": 0.03, "Sm": 0.01}, "lowest_empty_state_shares": {"O": 0.46, "Si": 0.04, "Hf": 0.48, "La": 0.02, "Sm": 0.0}, "threshold_shift_V": -0.369, "largest_force_left_eV_per_angstrom": 0.64, "dopants": {"La": {"effective_coordination_number": 5.42, "oxygen_bond_angstrom": 2.423, "share_of_its_oxygens_on_Si": 0.43, "share_of_its_oxygens_on_Hf": 0.57}, "Sm": {"effective_coordination_number": 6.15, "oxygen_bond_angstrom": 2.384, "share_of_its_oxygens_on_Si": 0.14, "share_of_its_oxygens_on_Hf": 0.79}}, "Si_O_Si_bridges": 43, "oxygens_on_one_Si": 10, "O_O_bonds": 0}, "structure_from_the_learned_potentials": {"cell_angstrom": [10.5, 10.5, 29.0], "elements": "O O Si Si O O O O O Si O O O Si Si Si O O Si O Si O O Si O Si O Si O O O O O O O Si Si O Si O Si Si Si O O O Si Si O Si O O O O Si O O Si O O O O O O Si O O O O O Si O Hf O O O O Hf Hf Hf O O O O O Hf O Hf O Hf O O O O Hf Hf O O Hf O O O Hf Hf Hf O O O O Hf O O Hf O O Hf Hf O O O O O O O O Hf O Hf O O O O Hf O O O Hf Hf O Hf O O Hf O La La O La O O Sm O O O La O O Sm O O O La O La", "tags": "01011100010100111110101100111011011000000010000101000001101110110101001122121222111121212111222212121112122211222112112212211112111212212221121211111111111111111111", "positions_angstrom": [[4.548, 9.423, 6.067], [9.915, 3.498, 9.125], [1.286, 8.733, 8.676], [0.505, 2.359, 9.59], [2.921, 6.84, 13.342], [4.692, 8.634, 12.654], [8.358, 1.677, 8.238], [8.595, 7.397, 7.531], [8.01, 4.345, 7.343], [4.854, 5.724, 9.941], [7.079, 8.586, 5.578], [10.382, 1.271, 10.582], [4.397, 6.359, 8.454], [4.321, 5.8, 6.958], [2.913, 5.397, 12.536], [3.648, 8.231, 13.812], [8.906, 8.754, 9.729], [7.371, 5.366, 12.32], [7.556, 6.458, 11.137], [0.946, 1.65, 8.22], [9.344, 7.383, 8.98], [2.76, 8.645, 7.989], [6.178, 1.544, 9.574], [5.854, 2.85, 10.542], [8.089, 6.135, 5.352], [7.242, 4.876, 5.998], [9.844, 9.696, 11.978], [3.352, 1.859, 9.676], [7.984, 7.777, 11.996], [6.336, 0.711, 5.096], [1.702, 0.471, 12.336], [3.625, 5.718, 11.011], [6.229, 2.314, 7.135], [4.484, 7.872, 15.21], [9.422, 3.772, 12.623], [0.662, 1.818, 6.609], [0.393, 9.435, 6.002], [3.767, 2.085, 8.07], [6.037, 2.273, 5.537], [2.039, 2.406, 6.033], [8.977, 3.139, 7.807], [6.831, 1.205, 8.136], [0.622, 10.476, 11.288], [0.237, 0.528, 5.703], [6.647, 10.227, 7.515], [4.456, 2.57, 5.397], [3.451, 2.866, 6.652], [8.485, 9.194, 11.258], [1.895, 8.942, 5.56], [0.225, 4.243, 13.533], [9.952, 2.892, 6.524], [6.951, 3.549, 5.026], [3.434, 4.455, 6.934], [9.718, 8.455, 5.408], [8.378, 7.651, 5.944], [4.329, 2.458, 10.932], [2.012, 2.741, 10.112], [3.227, 8.516, 6.415], [7.186, 10.099, 11.194], [10.11, 5.268, 14.685], [0.878, 2.991, 14.33], [3.613, 6.975, 6.088], [5.662, 4.302, 9.781], [6.05, 6.769, 10.459], [6.135, 9.835, 6.017], [8.645, 6.223, 9.939], [0.512, 7.299, 8.853], [3.679, 4.184, 13.224], [0.296, 9.447, 7.615], [5.799, 5.492, 6.392], [7.799, 3.814, 12.824], [1.243, 9.472, 10.114], [1.472, 0.12, 22.444], [5.307, 8.874, 21.965], [6.374, 6.972, 20.265], [0.104, 0.123, 23.917], [1.643, 7.144, 16.169], [9.309, 1.869, 23.545], [1.471, 7.12, 22.443], [9.309, 8.868, 23.547], [7.925, 8.826, 19.024], [1.238, 3.658, 20.294], [6.539, 0.325, 20.323], [5.696, 9.367, 17.724], [5.352, 7.122, 23.923], [4.479, 5.736, 19.966], [8.164, 0.119, 23.973], [0.574, 5.542, 19.627], [2.584, 1.87, 22.161], [7.558, 5.901, 18.428], [7.752, 4.211, 17.494], [5.445, 5.562, 18.288], [0.104, 7.122, 23.918], [8.164, 3.62, 23.972], [4.056, 8.868, 23.548], [6.72, 7.12, 22.449], [1.364, 2.118, 18.031], [0.057, 5.375, 21.96], [0.456, 1.76, 19.802], [7.832, 1.87, 22.161], [2.662, 5.5, 18.802], [6.601, 3.088, 20.191], [7.895, 1.713, 19.433], [1.472, 3.62, 22.444], [9.739, 8.711, 19.866], [8.163, 7.119, 23.974], [5.352, 0.121, 23.922], [7.833, 5.371, 22.16], [9.397, 0.351, 19.916], [2.849, 3.452, 18.254], [7.834, 8.869, 22.161], [5.352, 3.621, 23.924], [4.056, 5.369, 23.55], [9.262, 6.565, 19.586], [4.099, 10.388, 19.832], [4.057, 1.868, 23.55], [4.692, 9.889, 16.008], [0.1, 5.181, 17.703], [0.057, 8.874, 21.961], [5.306, 5.374, 21.966], [9.453, 2.884, 19.108], [0.104, 3.621, 23.916], [2.911, 3.62, 23.972], [2.916, 9.546, 14.437], [3.939, 3.647, 20.097], [4.882, 1.815, 19.942], [7.403, 1.366, 17.606], [6.721, 0.119, 22.45], [1.505, 0.074, 20.349], [9.666, 8.395, 15.684], [1.305, 4.979, 12.514], [2.912, 0.119, 23.972], [5.804, 8.959, 19.639], [0.057, 1.874, 21.959], [2.585, 8.87, 22.157], [0.497, 8.956, 18.398], [9.308, 5.369, 23.546], [6.72, 3.62, 22.449], [5.305, 1.875, 21.966], [10.299, 6.554, 16.191], [5.568, 5.546, 15.559], [2.911, 7.119, 23.971], [2.538, 9.143, 19.254], [2.584, 5.37, 22.159], [6.798, 7.115, 14.707], [5.122, 9.426, 10.626], [7.388, 3.495, 14.322], [5.786, 3.319, 16.19], [4.436, 2.206, 18.05], [4.49, 1.239, 15.27], [8.04, 9.716, 16.884], [3.988, 7.731, 19.581], [1.271, 7.328, 20.313], [3.02, 9.54, 17.354], [1.013, 9.692, 16.006], [8.026, 6.883, 16.825], [6.96, 2.924, 11.699], [3.682, 6.222, 16.621], [9.758, 0.662, 16.414], [3.347, 4.112, 16.489], [6.579, 9.42, 15.306], [9.652, 2.884, 16.614], [3.521, 0.297, 9.899], [2.954, 1.997, 13.562]]}, "structure_after_r2SCAN": {"cell_angstrom": [10.5, 10.5, 29.0], "elements": "O O Si Si O O O O O Si O O O Si Si Si O O Si O Si O O Si O Si O Si O O O O O O O Si Si O Si O Si Si Si O O O Si Si O Si O O O O Si O O Si O O O O O O Si O O O O O Si O Hf O O O O Hf Hf Hf O O O O O Hf O Hf O Hf O O O O Hf Hf O O Hf O O O Hf Hf Hf O O O O Hf O O Hf O O Hf Hf O O O O O O O O Hf O Hf O O O O Hf O O O Hf Hf O Hf O O Hf O La La O La O O Sm O O O La O O Sm O O O La O La", "tags": "01011100010100111110101100111011011000000010000101000001101110110101001122121222111121212111222212121112122211222112112212211112111212212221121211111111111111111111", "positions_angstrom": [[4.548, 9.423, 6.067], [9.913, 3.485, 9.109], [1.286, 8.733, 8.676], [0.468, 2.334, 9.6], [2.62, 7.156, 12.622], [4.909, 8.171, 12.066], [8.358, 1.677, 8.238], [8.595, 7.397, 7.531], [8.01, 4.345, 7.343], [4.95, 5.635, 9.829], [7.079, 8.586, 5.578], [10.341, 1.211, 10.543], [4.397, 6.359, 8.454], [4.321, 5.8, 6.958], [2.74, 5.59, 12.171], [3.779, 8.124, 13.214], [8.893, 8.712, 9.675], [7.438, 5.19, 12.101], [7.654, 6.318, 10.967], [0.946, 1.65, 8.22], [9.376, 7.357, 8.951], [2.76, 8.645, 7.989], [6.088, 1.447, 9.527], [5.819, 2.792, 10.442], [8.089, 6.135, 5.352], [7.242, 4.876, 5.998], [9.781, 9.623, 11.957], [3.307, 1.858, 9.671], [8.026, 7.634, 11.848], [6.336, 0.711, 5.096], [1.474, 0.424, 12.498], [3.689, 5.568, 10.801], [6.229, 2.314, 7.135], [4.498, 7.618, 14.591], [9.502, 3.658, 11.994], [0.662, 1.818, 6.609], [0.393, 9.435, 6.002], [3.767, 2.085, 8.07], [6.037, 2.273, 5.537], [2.039, 2.406, 6.033], [8.977, 3.139, 7.807], [6.831, 1.205, 8.136], [0.552, 10.44, 11.312], [0.237, 0.528, 5.703], [6.647, 10.227, 7.515], [4.456, 2.57, 5.397], [3.451, 2.866, 6.652], [8.454, 9.112, 11.204], [1.895, 8.942, 5.56], [0.176, 4.309, 12.964], [9.952, 2.892, 6.524], [6.951, 3.549, 5.026], [3.434, 4.455, 6.934], [9.718, 8.455, 5.408], [8.378, 7.651, 5.944], [4.293, 2.512, 10.895], [1.97, 2.709, 10.139], [3.227, 8.516, 6.415], [7.168, 10.018, 11.1], [9.94, 5.371, 13.96], [0.833, 3.144, 13.872], [3.613, 6.975, 6.088], [5.694, 4.189, 9.599], [6.204, 6.615, 10.237], [6.135, 9.835, 6.017], [8.784, 6.108, 9.83], [0.512, 7.299, 8.853], [3.426, 4.671, 13.284], [0.296, 9.447, 7.615], [5.799, 5.492, 6.392], [7.964, 3.64, 12.514], [1.219, 9.466, 10.118], [1.487, -0.439, 21.541], [5.322, 8.315, 21.062], [6.329, 6.427, 19.387], [0.118, -0.435, 23.014], [1.694, 6.915, 15.283], [9.324, 1.31, 22.642], [1.486, 6.561, 21.54], [9.324, 8.309, 22.644], [7.887, 8.208, 18.293], [1.332, 3.083, 19.388], [6.554, -0.17, 19.421], [5.722, 9.075, 16.968], [5.367, 6.564, 23.02], [4.473, 5.181, 19.038], [8.178, -0.44, 23.07], [0.618, 4.993, 18.757], [2.599, 1.311, 21.258], [7.6, 5.689, 17.731], [7.911, 3.991, 16.878], [5.46, 4.964, 17.412], [0.119, 6.564, 23.015], [8.178, 3.061, 23.068], [4.071, 8.31, 22.645], [6.735, 6.561, 21.546], [1.387, 1.587, 17.148], [0.071, 4.817, 21.057], [0.469, 1.208, 18.873], [7.847, 1.311, 21.258], [2.692, 4.923, 17.905], [6.605, 2.649, 19.387], [7.929, 1.344, 18.664], [1.486, 3.061, 21.541], [9.774, 8.186, 19.008], [8.178, 6.56, 23.071], [5.367, -0.437, 23.019], [7.847, 4.812, 21.257], [9.367, -0.158, 18.866], [2.873, 2.866, 17.443], [7.849, 8.31, 21.258], [5.367, 3.063, 23.02], [4.071, 4.81, 22.646], [9.312, 6.071, 18.839], [4.033, 9.831, 19.043], [4.072, 1.31, 22.647], [4.774, 9.841, 15.309], [0.184, 4.846, 16.832], [0.072, 8.315, 21.058], [5.321, 4.816, 21.063], [9.512, 2.471, 18.363], [0.118, 3.062, 23.013], [2.926, 3.062, 23.068], [3.332, 9.592, 13.699], [4.001, 3.077, 19.202], [4.888, 1.198, 19.068], [7.393, 1.125, 16.832], [6.736, -0.44, 21.547], [1.392, -0.578, 19.405], [9.676, 8.244, 14.758], [1.226, 5.026, 11.917], [2.926, -0.439, 23.069], [5.77, 8.448, 18.794], [0.071, 1.316, 21.056], [2.6, 8.311, 21.254], [0.355, 8.248, 17.38], [9.323, 4.811, 22.643], [6.735, 3.061, 21.546], [5.32, 1.316, 21.062], [10.33, 6.519, 15.557], [5.69, 5.15, 14.762], [2.926, 6.561, 23.068], [2.526, 8.621, 18.236], [2.599, 4.811, 21.256], [6.837, 6.924, 14.152], [5.19, 9.398, 10.279], [7.852, 3.181, 14.021], [6.02, 3.036, 15.706], [4.4, 1.528, 17.198], [4.765, 1.202, 14.524], [8.178, 9.446, 16.163], [3.997, 7.219, 18.522], [1.32, 6.776, 19.407], [2.934, 9.353, 16.472], [1.026, 9.56, 14.853], [8.115, 6.7, 16.125], [6.944, 2.781, 11.552], [3.602, 5.646, 15.564], [9.86, 0.435, 15.606], [3.341, 3.394, 15.615], [6.589, 9.304, 14.572], [9.653, 2.697, 15.792], [3.467, 0.308, 9.921], [3.018, 2.265, 13.429]]}, "notes_on_the_results": {"known_limit": "Where our DFT code holds a lanthanide's 4f shell in the core, it uses pslibrary's PAW files with an added f projector. That projector was set by agreement with VASP, so a repeat in VASP isn't wholly independent. "}, "run_times": ["melt and quench of 2 cells with the learned potential PET-MAD, 64 runs (164 atoms): 2,258 to 6,462 s each on 4 vCPUs (AMD EPYC, Intel Xeon).", "r²SCAN relaxation in our DFT code, 128 runs (164 atoms): 135 to 974 s each on 16 vCPUs (AMD EPYC, Intel Xeon).", "HSE06 single point in our DFT code, 4 runs (164 atoms): 419 to 680 s each on 16 vCPUs (AMD EPYC, Intel Xeon)."]}